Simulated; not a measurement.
{"formula": "Sr3Ta6Si4O26", "space_group": "P-62m", "property": "large polarons", "method": {"name": "r²SCAN, by Fröhlich's model and Feynman's solution of it, from the band masses, the Born charges and the vibrations at Γ", "program": "dft", "known_error": "In our tests on six simple semiconductors and halides, the electrons' coupling lay within 20% of the value that follows from measurements in five (listed by Devreese, arXiv:cond-mat/0004497) and was half of it in CuCl (whose measured phonon we took from memory), and holes, edges of d or f bands and compounds of Pb, Bi or Po weren't tested."}, "notes": ["Spin–orbit coupling is left out. Where an edge is made of the levels of Ta, other than s levels, it can change that carrier's mass severalfold, and the other values change with the mass.", "Masses are in electron masses, at the polar phonons' energy from each band edge, and α is the Fröhlich coupling. The model leaves out short-range forces, which can trap a carrier whatever its α.", "The remaining notes are on the crystal's structure and ground state.", "In a wide-gap oxide of Ti, V, Nb, Ta, Mo or W, the gap in r²SCAN is typically 0 to 15% below the measured edge of absorption, by our tests."], "values": {"electron_frohlich_coupling": 6.29, "electron_polaron_binding_meV": null, "electron_polaron_mass_m_e": null, "hole_frohlich_coupling": 14.5, "hole_polaron_binding_meV": null, "hole_polaron_mass_m_e": null, "mean_longitudinal_polar_phonon_meV": 67}, "structure": {"cell": {"a": 8.932, "c": 7.633}, "sites": [["Sr", "3f", 0.3993, 0, 0], ["Ta", "6i", 0.7616, 0, 0.255], ["Si", "4h", "1/3", "2/3", 0.2891], ["O", "2d", "1/3", "2/3", 0.5], ["O", "3f", 0.7848, 0, 0], ["O", "3g", 0.713, 0, 0.5], ["O", "6i", 0.187, 0, 0.2713], ["O", "12l", 0.1774, 0.6868, 0.2061]], "relaxed_in": "r²SCAN", "starting_structure": "a measured one from the Crystallography Open Database"}, "ground_state": {"method": "r²SCAN", "program": "dft", "energy_above_hull_meV_per_atom": 5, "magnetic_order": "none"}, "notes_on_the_results": {"notes": ["ε∞ is 3.77 and ε₀ is 43.9, and 1/ε∞ − 1/ε₀, as a mean over directions, is 0.242. The longitudinal polar modes that screen most lie between 23 and 132 meV. One mean stands for them only roughly.", "Electrons, at Γ: the conductivity mass is 1.2, and α uses ⟨√m⟩² = 2.7. Summed over the polar modes, α is 6.29, and with a mean phonon of 64 meV the length √(ħ/2mω) is 4.7 Å. The polaron is bound by 452 meV, and its mass is 39. With the band's anisotropy, the coupling adds to the polaron's mass, to first order, as α = 11.29 would in a round band. By direction and band, the masses run from about 0.41 to 22 or more, so one mass stands for them only roughly. The polaron's binding and mass count as no value, since so strongly coupled a carrier may well trap itself and hop, which a large polaron's model doesn't describe. Many carriers would lie further from the edge than the band was followed, so the conductivity mass and the polaron's mass are rough.", "Holes, at Γ: the conductivity mass is 16, and α uses ⟨√m⟩² = 15, over 2 bands. Summed over the polar modes, α is 14.49, and with a mean phonon of 65 meV the length √(ħ/2mω) is 2.0 Å. The polaron is bound by 1630 meV, and its mass is 19000. With the band's anisotropy, the coupling adds to the polaron's mass, to first order, as α = 21.28 would in a round band. The bands' mixing, which is left out, would make the polaron heavier. By direction and band, the masses run from about 4.9 to 110 or more, so one mass stands for them only roughly. The polaron's binding and mass count as no value, since so strongly coupled a carrier may well trap itself and hop, which a large polaron's model doesn't describe. Many carriers would lie further from the edge than the band was followed, so the conductivity mass and the polaron's mass are rough.", "Each band within 0.12 eV of an edge is calculated out to 0.4 Å⁻¹ from it, and interpolated smoothly between the calculated directions. The conductivity mass is from the carriers' mean squared speed in those bands, by Boltzmann's weights. Their kT is set to two fifths of the phonons' energy, so that a parabolic band's current would be carried at that energy.", "For the coupling and the range of masses, a band is taken as a parabola in each direction, which understates α and the polaron's mass where it flattens further out. Where it doesn't reach the phonons' energy, the parabola is fitted where it comes nearest to that, and is rough. In the coupling, a split-off band counts by its Boltzmann factor at 300 K, or is left out if it's over 0.04 eV away and flat in some direction. A polaron's mass is the conductivity mass times the factor that Feynman's whole solution gives for the ellipsoid that best fits its band."]}, "run_times": {"this_property": ["r²SCAN DFPT Γ-point phonons, permittivity and Born charges with their ground state (39 atoms, 3×3×3 k-mesh, further k-points of its own for the field's response): 2.7 min on 16 vCPUs (AMD EPYC).", "r²SCAN single point with band energies (39 atoms, 3×3×3 k-mesh, bands at 42 k-points): 39 s on 16 vCPUs (AMD EPYC).", "Together these used 54 vCPU-minutes."]}}